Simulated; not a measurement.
{"formula": "Fe2N", "space_group": "P-31m", "property": "magnetocrystalline anisotropy and orbital moments", "method": {"name": "r²SCAN with spin–orbit coupling, in the projected form, by second variation, summed by tetrahedra, without the spins' canting", "program": "dft", "known_error": "On 20 ferromagnetic metals in our tests, given their measured structures and orders, it had the measured easy direction for 16 and the anisotropy constant within a factor of two for 10, but another order can reverse its sign. r²SCAN has no unique form for spins that can tilt. On 60 random magnets with small cells, in the DFT code but with smearing, older PAW data and coarser k-meshes, the spin–orbit part in its multicollinear form, which we trust less, differed from the projected form's by a median of 21%, and had the other sign for 6."}, "notes": ["The anisotropy field is 2K/M, the magnetic hardness is √(K/μ₀M²), and the bound on the energy product is for a coercivity as large as that field.", "The anisotropy is for 0 K, and includes the dipolar energy. We haven't tested the orbital moments against measurements.", "An element's sites are numbered as they come in the structure.", "The remaining notes are on the crystal's structure and ground state.", "r²SCAN can give a metal moments that are too large, or that the real one lacks, and can choose the wrong order."], "caution": "The crystal's structure or ground state is in some doubt; see the notes after the results.", "structure": {"cell": {"a": 4.902, "c": 4.362}, "sites": [["Fe", "6k", 0.3426, 0, 0.2384], ["N", "1a", 0, 0, 0], ["N", "2d", "1/3", "2/3", 0.5]], "relaxed_in": "r²SCAN", "starting_structure": "a calculated one from the Materials Project"}, "values": {"anisotropy_constant_MJ_per_m3": 1.14, "anisotropy_energy_meV_per_magnetic_atom": 0.11, "easy_axis": "[1 1 −0.12]", "hard_axis": "[1 −1 0]", "direction_is_clear_of_the_k_point_error": true, "anisotropy_field_T": 3.9, "magnetic_hardness_parameter": 1.64, "bound_on_the_energy_product_kJ_per_m3": 106, "spin_magnetisation_T": 0.73, "orbital_moments_μB": {"spins along [1 1 −0.12]": {"Fe": 0.052, "N1": 0.004}, "spins along [0.09 0.09 1]": {"Fe": 0.045, "N1": 0.001}}}, "measured": ["Measured on Fe2N (ζ, Pbcn): saturation moment per atom 0.033 μB (0 K).", "Measured on Fe2N (ζ, Pbcn): saturation moment per atom 0.033 μB."], "ground_state": {"method": "r²SCAN", "program": "dft", "energy_above_hull_meV_per_atom": 108, "magnetic_order": "ferrimagnetic", "kind_of_order_is_decided_in_this_method": false}, "notes_on_the_results": {"notes": ["In the calculated order, spins are parallel out to 2.59 Å, and opposed in 2/3 of the Fe–Fe pairs at 2.67 Å and in none at 2.75 Å. The real crystal's pattern can be another.", "Spin–orbit coupling is added to the collinear state by second variation. In r²SCAN the spin moments within atomic spheres are Fe 2.67 and −2.57 μB.", "The easiest direction is [1 1 −0.12]. Spins along [0.09 0.09 1] cost 0.107 meV per magnetic atom more, and along [1 −1 0], the hardest, 0.122. The barrier between the first two is K = 1.14 MJ/m³, to within about 0.03 from the k-points and how they are summed. The order has less symmetry than the crystal, and these directions are for one of its domains.", "In meV per magnetic atom, the energy along [0.09 0.09 1] less that along [1 1 −0.12] is made of +0.124 from spin–orbit coupling in second variation with smearing, +0.005 from removing the smearing and −0.022 from the dipolar fields between the atoms (without a sample's shape). Half the change in each element's spin–orbit energy is Fe +0.123, N +0.000. That splits what two elements cause together equally between them, and would add up to the first part if second order were exact.", "Orbital moments are means over a site's atoms, projected on orthogonalised (Löwdin) atomic orbitals, in second variation, and positive where parallel to the atom's spin.", "The dipolar part is summed over the spin density of the run without spin–orbit coupling. It leaves out each atom's field on itself, taking an atom to be all the points that lie nearest to it. With touching spheres as the atoms, it would be −0.020 meV per magnetic atom, in place of −0.022.", "In its projected form, r²SCAN sees the spin density only along the direction that is being tested, so a tilt of the spins away from that direction has no exchange field. Symmetry lets the spins cant when they lie along some of these directions. The projected form leaves out the energy of that canting, which can exceed the whole anisotropy, and reverse its sign.", "The finest k-mesh has 4,096 points. The directions' energies are summed on it by tetrahedra, which have no smearing but converge more slowly with the k-mesh. The density, the spin and orbital moments and the elements' shares have a Gaussian smearing of 0.1 eV. The PAW data and the cutoff, of 561 eV, are the defaults of the DFT code.", "The remaining notes are on the crystal's structure and ground state.", "The magnetic order is undecided, since the lowest states are too close to rank with confidence.", "In its magnetic order, a distortion strains the crystal by up to 2.9% and shifts atoms by up to 0.07 Å, which is averaged out in the structure that is given."]}, "run_times": {"this_property": ["r²SCAN single point (9 atoms, 512 k-points, spin-polarised): 47 s on 4 vCPUs (Intel Xeon).", "NumPy and SciPy, dipolar sum over the spin density: 7 s on 4 vCPUs (Intel Xeon).", "r²SCAN single point with force-theorem magnetic anisotropy, continued from the converged state (9 atoms, 512 k-points, 4,096-point k-mesh for the non-self-consistent bands, spin-polarised): 13 min on 4 vCPUs (Intel Xeon).", "Together these used 55 vCPU-minutes."]}}